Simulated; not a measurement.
{"formula": "KCaCeBr6", "space_group": "P-31c", "property": "Bader charges", "method": {"name": "r²SCAN+U (U = 1 eV on Ce), with Bader's analysis of the density", "program": "our DFT code", "known_error": "In our tests on over 100 crystals, our DFT code's and VASP's mean charges of an element differed by 0.01 e in the median, and by about 0.3 e at most, in perchlorates, where our DFT code's match a calculation with all the electrons."}, "notes": ["A Bader charge is not an oxidation state: in a salt it's usually smaller, and in an alloy it also counts how the atoms share the space.", "Our own script averages the atoms' charges, and gives any maximum of the density on a bond between two like atoms of a non-metal or metalloid to those atoms.", "The remaining notes are on the crystal's structure and ground state.", "In our tests on UO₂, CeO₂ and CeF₃, the gap in r²SCAN+U was about 1 to 3 eV too narrow (against the measured gaps in Chen and Kaltsoyannis, J. Phys. Chem. C 126, 11426, 2022; Lukens et al., Chemical Science, 2023; and Itoh et al., Journal of Luminescence, 2009).", "r²SCAN+U can choose the wrong magnetic order, or give one to a crystal that really has none."], "caution": "The crystal's structure or ground state is in some doubt; see the notes after the results.", "values": {"mean_charges_e": {"K": 0.87, "Ca": 1.57, "Ce": 2.01, "Br": -0.74}, "mean_basin_volumes_Å3": {"K": 23.4, "Ca": 13.9, "Ce": 21.1, "Br": 45.5}}, "structure": {"cell": {"a": 7.546, "c": 13.989}, "sites": [["K", "2b", 0, 0, 0], ["Ca", "2c", "1/3", "2/3", 0.25], ["Ce", "2d", "2/3", "1/3", 0.25], ["Br", "12i", 0.0027, 0.366, 0.1325]], "relaxed_in": "r²SCAN+U (U = 1 eV on Ce)", "starting_structure": "a calculated one from the Alexandria database"}, "ground_state": {"method": "r²SCAN+U", "program": "our DFT code", "energy_above_hull_meV_per_atom": 16, "magnetic_order": "ferromagnetic", "kind_of_order_is_decided_in_this_method": false}, "notes_on_the_results": {"notes": ["The basins leave out 4% of the cell, where the density is under 0.001 electrons per bohr³.", "The remaining notes are on the crystal's structure and ground state.", "The magnetic order is undecided, since the lowest states are too close to rank with confidence. The spins lie 7.5 Å or more apart and hardly couple, so they would be paramagnetic at all but the lowest temperatures."]}, "run_times": {"this_property": ["Our DFT code, r²SCAN+U single point with Bader charges (18 atoms, 75 k-points, spin-polarised): 66 s on 16 vCPUs (Intel Xeon)."]}}